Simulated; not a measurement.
{"formula": "TiNi3", "space_group": "P6_3/mmc", "property": "relaxed structure and ground state", "method": {"name": "PBE+D3", "program": "dft", "in_general": "The crystal is relaxed with density functional theory in a plane-wave PAW code, using PBE+D3, with spin. That is PBE, a GGA functional, with the D3(BJ) correction for dispersion forces. DFT starts from a learned potential's guess (PET-MAD or PET-OMat) where that lies near the starting structure, and from the starting structure too where the guess goes far. A few collinear magnetic orders are tried wherever a moment survives, and the relaxation keeps the starting symmetry unless such an order lowers it. All this is at 0 K, for perfectly ordered crystals, without zero-point energy, spin–orbit coupling or a Hubbard U."}, "structure": {"cell": {"a": 5.042, "c": 8.228}, "sites": [["Ti", "2a", 0, 0, 0], ["Ti", "2c", "1/3", "2/3", 0.25], ["Ni", "6g", 0.5, 0, 0], ["Ni", "6h", 0.8284, 0.6568, 0.25]], "relaxed_in": "PBE+D3", "starting_structure": "a measured one from the Crystallography Open Database", "before_relaxation": {"space_group": "P6_3/mmc", "cell": {"a": 5.096, "c": 8.304}, "sites": [["Ti", "2a", 0, 0, 0], ["Ti", "2c", "1/3", "2/3", 0.25], ["Ni", "6g", 0.5, 0, 0], ["Ni", "6h", 0.8334, 0.6668, 0.25]]}}, "values": {"volume_Å3_per_atom": 11.32, "density_g_per_cm3": 8.21, "formation_energy_eV_per_atom": -0.517, "band_gap_eV": 0.0, "magnetic_order": "none"}, "measured": ["Measured at an unlisted temperature: a = 5.096 Å and c = 8.304 Å (Zeitschrift für Kristallographie 101, 78, 1939; COD 1010452). Cells that old were often given in kX units, and so may be 0.2% too short. The relaxed volume is 3.0% smaller. In the measured cell, the relaxed fractional coordinates put every atom within 0.05 Å of its measured place."], "notes_on_the_results": {"notes": ["Relaxed TiNi₃: space group P6_3/mmc, 16 atoms in the primitive cell, 11.32 Å³ per atom, 8.21 g/cm³", "Neighbours: Ti1 has 12 Ni (6 at 2.52 and 6 at 2.54 Å) [cuboctahedron]. Ti2 has 12 Ni at 2.52 Å [anticuboctahedron]. Ni1 has 8 Ni (4 at 2.51 and 4 at 2.52 Å) and 4 Ti at 2.52 Å [cuboctahedron]. Ni2 has 8 Ni (2 at 2.45, 4 at 2.51 and 2 at 2.60 Å) and 4 Ti (2 at 2.52 and 2 at 2.54 Å) [anticuboctahedron]. The shortest Ti–Ti distance is 3.56 Å.", "Formation energy: −0.517 eV per atom, from ω-Ti (space group P6/mmm; PBE+D3 puts this form 15 meV per atom lower than hcp Ti) and ferromagnetic fcc Ni (space group Fm-3m).", "Magnetism: no moments. No lower state came from starting with parallel spins.", "Band gap (PBE+D3): none, as the valence and conduction bands overlap, by at least 0.60 eV. The density of states at the Fermi level, averaged over about 0.1 eV, is 0.19 per eV per atom."]}, "run_times": {"this_calculation": ["PBE+D3 single point, 5 runs (16 atoms): from 10 s (245 k-points, light settings) to 27 s (600 k-points) on 4 vCPUs (Intel Xeon), summing to 89 s.", "PBE+D3 relaxation (16 atoms, 320 k-points, 5 steps): 7 s on 16 vCPUs (AMD EPYC).", "PBE+D3 single point with band energies, 2 runs (16 atoms, 320 k-points): 16 s (bands at 125 k-points) and 22 s (bands at 328 k-points) on 16 vCPUs (Intel Xeon).", "PBE+D3 single point with band energies, 2 runs (16 atoms, 320 k-points): 16 s (bands at 30 k-points) and 16 s (bands at 16 k-points) on 4 vCPUs (Intel Xeon).", "s-dftd3, D3 dispersion energies at several volumes (16 atoms): 2 s on 4 vCPUs (AMD EPYC).", "Together these used 20 vCPU-minutes."]}}